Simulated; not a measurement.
{"formula": "BaGaAlO4", "space_group": "C2", "property": "electric field gradients and quadrupole couplings", "method": {"name": "r²SCAN", "program": "dft", "known_error": "In our tests on 74 crystals, 83 quadrupole couplings of various elements lay typically 10% from the measured ones, and within 25% four times in five, though small ones can be far off."}, "notes": ["The gradients are for atoms at rest. Vzz is the tensor's principal value of largest size. A coupling is the size of eQVzz/h, for the isotope's tabulated quadrupole moment Q (Stone, IAEA, INDC(NDS)-0833, 2021). A site's number counts its element's sites in the structure's order.", "The remaining notes are on the crystal's structure and ground state.", "The gap in r²SCAN is typically 20 to 30% too narrow, by our tests."], "values": {"sites": {"Ba": {"Vzz_1e21_V_per_m2": -13.0, "asymmetry": 0.51, "isotope": "137Ba", "quadrupole_coupling_size_MHz": 74.4, "highest_NQR_line_MHz": 38.8}, "Ga": {"Vzz_1e21_V_per_m2": -3.23, "asymmetry": 0.79, "isotope": "69Ga", "quadrupole_coupling_size_MHz": 13.4, "highest_NQR_line_MHz": 7.36}, "Al": {"Vzz_1e21_V_per_m2": 0.8, "asymmetry": 0.19, "Vzz_axis": "at 68° to its shortest bond (to O)", "isotope": "27Al", "quadrupole_coupling_size_MHz": 2.84, "highest_NQR_line_MHz": 0.847}, "O1": {"Vzz_1e21_V_per_m2": 2.94, "asymmetry": 0.44, "isotope": "17O", "quadrupole_coupling_size_MHz": 1.82, "highest_NQR_line_MHz": 0.528}, "O2": {"Vzz_1e21_V_per_m2": 6.6, "asymmetry": 0.66, "isotope": "17O", "quadrupole_coupling_size_MHz": 4.08, "highest_NQR_line_MHz": 1.14}, "O3": {"Vzz_1e21_V_per_m2": 5.78, "asymmetry": 0.18, "isotope": "17O", "quadrupole_coupling_size_MHz": 3.58, "highest_NQR_line_MHz": 1.07}, "O4": {"Vzz_1e21_V_per_m2": 6.87, "asymmetry": 0.6, "isotope": "17O", "quadrupole_coupling_size_MHz": 4.25, "highest_NQR_line_MHz": 1.2}, "O5": {"Vzz_1e21_V_per_m2": 3.02, "asymmetry": 0.46, "isotope": "17O", "quadrupole_coupling_size_MHz": 1.87, "highest_NQR_line_MHz": 0.539}}}, "structure": {"cell": {"a": 9.173, "b": 5.259, "c": 8.917, "beta": 91.87}, "sites": [["Ba", "4c", 0.008, 0, 0.24], ["Ga", "4c", 0.1656, 0.47, 0.5551], ["Al", "4c", 0.1669, 0.522, 0.9451], ["O", "2a", 0, 0.6476, 0], ["O", "2b", 0, 0.2884, 0.5], ["O", "4c", 0.1657, 0.5815, 0.7507], ["O", "4c", 0.1797, 0.7475, 0.435], ["O", "4c", 0.1829, 0.194, 0.9803]], "relaxed_in": "r²SCAN", "starting_structure": "a calculated one from the Alexandria database"}, "ground_state": {"method": "r²SCAN", "program": "dft", "energy_above_hull_meV_per_atom": 14, "magnetic_order": "none"}, "notes_on_the_results": {"notes": ["By Löwdin's projections, Al's p orbital along the axis of Vzz holds 0.41 electrons, and the two across it 0.42 each on average. These counts move charge from anions to cations, so they compare only between sites with like neighbours, and to about 0.03 electron. In our tests an imbalance of under 0.2 electron followed the gradient poorly."]}, "run_times": {"this_property": ["r²SCAN single point with electric field gradients (14 atoms, 180 k-points): 31 s on 4 vCPUs (AMD EPYC).", "r²SCAN single point (14 atoms, 180 k-points): 41 s on 4 vCPUs (AMD EPYC).", "Together these used 4.8 vCPU-minutes."]}}